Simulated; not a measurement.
{"material": "amorphous Si₀.₇Nb₀.₃O₂.₁₅ on monolayer MoS₂", "family": "amorphous insulators on monolayer channels", "design": {"channel": "MoS2", "host": "Si", "guest": "Nb", "share": 0.3, "nitrogen": 0}, "what": "one periodic stack of amorphous Si₀.₇Nb₀.₃O₂.₁₅ and monolayer MoS₂, with two interfaces", "formula": "Mo12Nb12H8O90S24Si28", "method": "A stack is periodic, with one perfect trigonal prismatic sheet of 12 formula units between the two faces of a film of the insulator. The film was melted and quenched alone by the learned potential PET-MAD, with every mass set to 25 u, and four hydrogens on each face, which extra anions balance (two H₂O in an oxide). Restraints kept it within 21 Å, the anions apart, and each hydrogen on an anion near its face. That potential, with D3's dispersion, laid the sheet on the film and set the stack's height. Then r²SCAN+rVV10 relaxed its atoms for up to about eight steps at Γ, and r²SCAN at one other k-point lined up the sheet and the film's middle by the potentials at their atoms. The insulator's edges are medians over 6 cells of the glass alone, which PET-MAD quenched and r²SCAN relaxed. They are from PBE0 with 1/ε∞ of exact exchange, in one snapshot of PET-MAD's zero-point and 300 K vibrations. The sheet is cut from the 2H crystal, as r²SCAN+rVV10 relaxes that. Its edges are the free sheet's in HSE06, each moved as spin–orbit coupling moves r²SCAN's. The code is our DFT code, but for the crystal, the spin–orbit shifts and the glass's ε∞, which are VASP's.", "check_against_measurements": {"summary": "This method failed its check, against 20 barriers for holes by photoemission on MoS₂ and WS₂ of one or more layers. A change of insulator was 1.31 eV off (root mean square), where 0.5 was allowed and predicting no change gives 1.28. The values were 1.0 eV off, and the worst, one each of TiO₂ and ZnO, 2.5 eV. Three changes of channel on silica were 0.95 eV off, against 0.57. Six conduction edges by internal photoemission were from 0.4 eV too low to 1.4 eV too high. These figures are from before hydrogen was tethered to the anions in the melt. The channel's gap, which the barrier for electrons subtracts, is unchecked, as are the density, the permittivity and the bonds.", "properties": {}}, "caveats": ["The barriers rest on the dipoles of the film's faces, which the potential and the assumed amount of hydrogen set, and the standard errors leave that out. The potential feels no long-range field, and nothing keeps a film unpolarised. So a stack's barriers are for the film's middle, between faces whose own can differ by 2 eV. An insulator that is grown on a sheet may meet it quite differently, and its screening of the sheet's gap isn't included.", "A stack has a gap if r²SCAN gives it over 0.3 eV at its one k-point. The others are averaged in, and the mean is unsound if they are the majority.", "By our own rule, a cell is partly crystallised if its cations' strongest Bragg peak is over half a perfect crystal's. Glassy ones have 0.15 to 0.4 of it, and some lie between.", "The hybrid's gaps of these glasses can miss those of real films by about 2 eV either way. Silica's is 9.9 eV against a measured 8.9 (Afanas'ev and Stesmans, 2000).", "The quick quench leaves defects in some films, such as molecules of water, or silicon with under four anions."], "against_photoemission": "This very pair wasn't compared. In the check's SiO₂ on monolayer MoS₂, the insulator's conduction edge over the channel's valence edge is 1.41 eV above one group's measured value. In the check's SiO₂ on multilayer MoS₂, the insulator's conduction edge over the channel's valence edge is 0.97 eV above one group's measured value. This design may miss by another amount.", "this_stack": {"electron_barrier_ev": 1.818, "hole_barrier_ev": 3.651, "r2scan_gap_at_one_k_point_ev": 1.915}, "mean_of_all_stacks": {"electron_barrier_ev": 1.332, "hole_barrier_ev": 4.138, "percent_with_a_gap": 87.5}, "partly_crystallised": false, "strongest_bragg_peak_of_the_cations": 0.194, "closest_pair_across_without_hydrogen": {"atoms": "S–O", "angstrom": 3.09}, "hydrogens_on_no_anion": 0, "oxygens_with_two_or_more_hydrogens": 1, "silicons_with_under_four_anions": 0, "quench_ps": 13.8, "structure_from_learned_potential": {"lattice_angstrom": [[11.0, 0.0, 0.0], [-5.5, 9.526, 0.0], [0.0, 0.0, 27.693]], "sites_fractional": [["Mo", 0.1631, 0.6507, 0.0442], ["S", 0.8281, 0.3173, 0.9883], ["S", 0.8284, 0.3184, 0.1007], ["Mo", 0.3278, 0.9836, 0.0443], ["S", 0.9953, 0.6508, 0.9881], ["S", 0.9952, 0.6499, 0.0989], ["Mo", 0.1613, 0.1509, 0.0444], ["S", 0.8274, 0.8175, 0.988], ["S", 0.8279, 0.8175, 0.1003], ["Mo", 0.3283, 0.4842, 0.0445], ["S", 0.9947, 0.1512, 0.9885], ["S", 0.9948, 0.151, 0.1007], ["Mo", 0.4946, 0.817, 0.0447], ["S", 0.162, 0.4843, 0.9882], ["S", 0.162, 0.4848, 0.1007], ["Mo", 0.4947, 0.3176, 0.0446], ["S", 0.1618, 0.985, 0.988], ["S", 0.1614, 0.9848, 0.1002], ["Mo", 0.6612, 0.651, 0.0443], ["S", 0.3275, 0.3168, 0.9885], ["S", 0.3278, 0.3173, 0.1006], ["Mo", 0.8279, 0.984, 0.0444], ["S", 0.4948, 0.6513, 0.9883], ["S", 0.4953, 0.6511, 0.1007], ["Mo", 0.6615, 0.1509, 0.0447], ["S", 0.3288, 0.8167, 0.9886], ["S", 0.3281, 0.8177, 0.1006], ["Mo", 0.8271, 0.4832, 0.044], ["S", 0.495, 0.1509, 0.9887], ["S", 0.4942, 0.1508, 0.1008], ["Mo", 0.9947, 0.8182, 0.0439], ["S", 0.6607, 0.4843, 0.9881], ["S", 0.6618, 0.485, 0.1005], ["Mo", 0.9951, 0.3179, 0.0446], ["S", 0.6609, 0.984, 0.9885], ["S", 0.6613, 0.9842, 0.1007], ["Si", 0.7771, 0.6686, 0.4635], ["Si", 0.3012, 0.8761, 0.512], ["Si", 0.0846, 0.0341, 0.8449], ["O", 0.8534, 0.6344, 0.8159], ["Si", 0.5649, 0.3412, 0.6599], ["O", 0.8991, 0.5397, 0.3473], ["O", 0.0741, 0.8808, 0.8525], ["O", 0.8405, 0.8298, 0.7422], ["O", 0.6724, 0.1869, 0.3025], ["O", 0.9858, 0.208, 0.4207], ["O", 0.6779, 0.4508, 0.6214], ["Nb", 0.0804, 0.2742, 0.7285], ["Nb", 0.4957, 0.2229, 0.5142], ["Nb", 0.2711, 0.5223, 0.5855], ["O", 0.0671, 0.8054, 0.7625], ["O", 0.3003, 0.5788, 0.8418], ["O", 0.8701, 0.3603, 0.411], ["O", 0.0997, 0.6525, 0.8298], ["O", 0.4223, 0.5988, 0.5401], ["O", 0.3777, 0.8478, 0.5572], ["O", 0.5324, 0.1806, 0.653], ["O", 0.8451, 0.609, 0.7189], ["O", 0.6056, 0.1081, 0.4897], ["Si", 0.1302, 0.9185, 0.6288], ["Si", 0.5375, 0.0718, 0.3342], ["O", 0.5232, 0.7383, 0.454], ["Si", 0.7866, 0.4339, 0.587], ["O", 0.0588, 0.7131, 0.2788], ["O", 0.5726, 0.5534, 0.7802], ["O", 0.2295, 0.1807, 0.8525], ["O", 0.8086, 0.5545, 0.4373], ["O", 0.5747, 0.3813, 0.2898], ["O", 0.3362, 0.0382, 0.5179], ["O", 0.1311, 0.5083, 0.5554], ["O", 0.0146, 0.328, 0.6757], ["O", 0.6683, 0.2874, 0.2058], ["O", 0.5545, 0.0558, 0.3923], ["O", 0.3483, 0.9648, 0.8922], ["Nb", 0.7907, 0.1705, 0.5266], ["O", 0.8016, 0.5879, 0.2467], ["Nb", 0.9131, 0.0123, 0.4289], ["O", 0.2715, 0.3857, 0.7758], ["Si", 0.2374, 0.5933, 0.3539], ["Si", 0.4963, 0.9273, 0.7764], ["O", 0.1997, 0.086, 0.6222], ["O", 0.4765, 0.9174, 0.3104], ["Nb", 0.729, 0.3513, 0.262], ["Si", 0.5724, 0.0688, 0.6749], ["Nb", 0.4325, 0.6024, 0.7526], ["O", 0.1367, 0.7616, 0.5124], ["Si", 0.9947, 0.3351, 0.3905], ["O", 0.8012, 0.0147, 0.8023], ["O", 0.609, 0.3834, 0.7155], ["O", 0.43, 0.1331, 0.3319], ["O", 0.8956, 0.5723, 0.5588], ["O", 0.7, 0.3447, 0.8018], ["Si", 0.9005, 0.8588, 0.3314], ["O", 0.2098, 0.334, 0.6082], ["O", 0.4887, 0.3009, 0.4541], ["O", 0.7839, 0.7886, 0.4271], ["Si", 0.2589, 0.2444, 0.6406], ["O", 0.1863, 0.5221, 0.3006], ["O", 0.2514, 0.6075, 0.755], ["O", 0.3774, 0.8652, 0.4632], ["Si", 0.2432, 0.6645, 0.8086], ["O", 0.1827, 0.707, 0.3593], ["O", 0.2525, 0.8789, 0.6353], ["O", 0.7426, 0.1527, 0.6782], ["O", 0.5177, 0.9402, 0.637], ["O", 0.9962, 0.8018, 0.3573], ["O", 0.4421, 0.5767, 0.6926], ["Si", 0.4847, 0.6, 0.4879], ["O", 0.992, 0.2849, 0.7885], ["O", 0.8724, 0.3913, 0.6236], ["Si", 0.9931, 0.731, 0.5393], ["O", 0.6716, 0.9195, 0.3935], ["O", 0.9307, 0.3093, 0.5023], ["O", 0.578, 0.0594, 0.8129], ["O", 0.4976, 0.003, 0.7261], ["O", 0.5766, 0.5508, 0.4021], ["O", 0.4457, 0.3101, 0.5532], ["O", 0.6306, 0.5961, 0.4943], ["O", 0.0499, 0.0184, 0.4596], ["O", 0.347, 0.8366, 0.8057], ["Si", 0.6443, 0.2123, 0.8381], ["O", 0.0104, 0.7996, 0.1936], ["Si", 0.0402, 0.6918, 0.3371], ["O", 0.7802, 0.2181, 0.8674], ["O", 0.3155, 0.6742, 0.6293], ["O", 0.9629, 0.0445, 0.876], ["Si", 0.0423, 0.38, 0.2844], ["O", 0.9292, 0.8606, 0.2732], ["Si", 0.3632, 0.8345, 0.6156], ["O", 0.0463, 0.0448, 0.788], ["Si", 0.9481, 0.7767, 0.7223], ["O", 0.7657, 0.0149, 0.4813], ["O", 0.9696, 0.2935, 0.3337], ["O", 0.0353, 0.8417, 0.5827], ["Nb", 0.5704, 0.9566, 0.4455], ["O", 0.0258, 0.8615, 0.6747], ["O", 0.9266, 0.4097, 0.2584], ["O", 0.5375, 0.2253, 0.8749], ["O", 0.6437, 0.3532, 0.3755], ["Nb", 0.5967, 0.7254, 0.3817], ["O", 0.8989, 0.7564, 0.5016], ["O", 0.0912, 0.3188, 0.8758], ["Si", 0.021, 0.741, 0.8168], ["O", 0.5377, 0.8063, 0.7649], ["Si", 0.8697, 0.252, 0.6417], ["O", 0.697, 0.2988, 0.5492], ["O", 0.9285, 0.0919, 0.7186], ["O", 0.2009, 0.2304, 0.6961], ["O", 0.3708, 0.4564, 0.4586], ["O", 0.9399, 0.0003, 0.3589], ["O", 0.1504, 0.4742, 0.3945], ["Si", 0.8022, 0.4531, 0.394], ["O", 0.4067, 0.6596, 0.3603], ["Nb", 0.9157, 0.1765, 0.8455], ["O", 0.3898, 0.3239, 0.3703], ["Si", 0.4481, 0.4005, 0.4223], ["O", 0.7276, 0.7521, 0.3326], ["O", 0.4233, 0.3396, 0.6481], ["Nb", 0.7084, 0.5032, 0.7689], ["O", 0.8501, 0.1606, 0.5928], ["Si", 0.506, 0.3019, 0.3401], ["Nb", 0.2666, 0.3811, 0.8455], ["Si", 0.9539, 0.7434, 0.2468], ["O", 0.434, 0.4346, 0.879], ["Si", 0.8901, 0.983, 0.7632], ["O", 0.0894, 0.2964, 0.2477], ["H", 0.7203, 0.5936, 0.2567], ["H", 0.4732, 0.9128, 0.2758], ["H", 0.0163, 0.7373, 0.1703], ["H", 0.0163, 0.2081, 0.2357], ["H", 0.4686, 0.3687, 0.8826], ["H", 0.3498, 0.9215, 0.8616], ["H", 0.4579, 0.1327, 0.8851], ["H", 0.2507, 0.9359, 0.8969]]}, "structure_after_r2scan": {"lattice_angstrom": [[11.0, 0.0, 0.0], [-5.5, 9.526, 0.0], [0.0, 0.0, 27.693]], "sites_fractional": [["Mo", 0.1601, 0.6403, 0.0423], ["S", 0.8257, 0.3068, 0.986], ["S", 0.8258, 0.3075, 0.0989], ["Mo", 0.3259, 0.9735, 0.0423], ["S", 0.9926, 0.64, 0.9857], ["S", 0.9921, 0.6396, 0.0976], ["Mo", 0.1589, 0.1406, 0.0424], ["S", 0.8256, 0.8076, 0.9855], ["S", 0.8256, 0.807, 0.0983], ["Mo", 0.3259, 0.4738, 0.0424], ["S", 0.9922, 0.1415, 0.9864], ["S", 0.9923, 0.1406, 0.0989], ["Mo", 0.4926, 0.8071, 0.0425], ["S", 0.1595, 0.4739, 0.9859], ["S", 0.1597, 0.474, 0.0989], ["Mo", 0.4923, 0.307, 0.0426], ["S", 0.1593, 0.9744, 0.9857], ["S", 0.1591, 0.9739, 0.0983], ["Mo", 0.6592, 0.6404, 0.042], ["S", 0.3253, 0.3065, 0.9862], ["S", 0.3255, 0.307, 0.0989], ["Mo", 0.8257, 0.9739, 0.0423], ["S", 0.4922, 0.6406, 0.9858], ["S", 0.493, 0.6403, 0.0987], ["Mo", 0.6593, 0.1406, 0.0426], ["S", 0.3261, 0.8062, 0.9862], ["S", 0.326, 0.8071, 0.0989], ["Mo", 0.8247, 0.4728, 0.0421], ["S", 0.4929, 0.1406, 0.9866], ["S", 0.492, 0.14, 0.099], ["Mo", 0.9922, 0.8075, 0.0418], ["S", 0.6583, 0.4729, 0.9856], ["S", 0.6591, 0.4741, 0.0987], ["Mo", 0.9926, 0.3078, 0.0425], ["S", 0.6591, 0.9741, 0.9859], ["S", 0.6593, 0.9738, 0.0989], ["Si", 0.7767, 0.6713, 0.4642], ["Si", 0.3004, 0.8779, 0.5116], ["Si", 0.0858, 0.0375, 0.8453], ["O", 0.8546, 0.6397, 0.8153], ["Si", 0.5674, 0.3458, 0.6596], ["O", 0.9007, 0.5414, 0.3487], ["O", 0.0757, 0.8846, 0.8522], ["O", 0.8448, 0.8374, 0.7415], ["O", 0.6738, 0.1904, 0.3048], ["O", 0.9888, 0.2115, 0.4223], ["O", 0.6773, 0.4573, 0.6206], ["Nb", 0.0844, 0.2848, 0.7296], ["Nb", 0.4969, 0.2237, 0.5153], ["Nb", 0.273, 0.5275, 0.5873], ["O", 0.0692, 0.81, 0.7623], ["O", 0.3005, 0.5821, 0.8423], ["O", 0.8677, 0.3601, 0.4124], ["O", 0.1001, 0.6556, 0.8293], ["O", 0.4218, 0.6019, 0.5411], ["O", 0.3724, 0.845, 0.5572], ["O", 0.5378, 0.1864, 0.6514], ["O", 0.8462, 0.6127, 0.7189], ["O", 0.6027, 0.1039, 0.4939], ["Si", 0.1334, 0.9233, 0.6291], ["Si", 0.5412, 0.0757, 0.3368], ["O", 0.5243, 0.7412, 0.4551], ["Si", 0.7873, 0.4388, 0.5873], ["O", 0.0569, 0.7128, 0.2792], ["O", 0.5732, 0.5544, 0.7804], ["O", 0.2301, 0.1852, 0.8529], ["O", 0.81, 0.5576, 0.4387], ["O", 0.5726, 0.3803, 0.2913], ["O", 0.3352, 0.0394, 0.5182], ["O", 0.1305, 0.5108, 0.558], ["O", 0.0174, 0.3359, 0.676], ["O", 0.6662, 0.2863, 0.2074], ["O", 0.5631, 0.0645, 0.3953], ["O", 0.35, 0.9684, 0.8914], ["Nb", 0.7918, 0.1725, 0.5277], ["O", 0.7987, 0.5857, 0.2484], ["Nb", 0.9128, 0.0145, 0.4277], ["O", 0.2733, 0.3889, 0.7779], ["Si", 0.2361, 0.596, 0.3554], ["Si", 0.4955, 0.9295, 0.7752], ["O", 0.198, 0.0903, 0.624], ["O", 0.4802, 0.9195, 0.3147], ["Nb", 0.7281, 0.3527, 0.2632], ["Si", 0.5748, 0.0731, 0.6739], ["Nb", 0.4329, 0.6035, 0.7532], ["O", 0.1356, 0.7629, 0.5103], ["Si", 0.9945, 0.3378, 0.3922], ["O", 0.8036, 0.0195, 0.8018], ["O", 0.6127, 0.3859, 0.7152], ["O", 0.4311, 0.1334, 0.3353], ["O", 0.8997, 0.5767, 0.5595], ["O", 0.7055, 0.3491, 0.8016], ["Si", 0.8988, 0.8596, 0.3305], ["O", 0.2115, 0.3389, 0.6092], ["O", 0.4919, 0.3051, 0.456], ["O", 0.7817, 0.7901, 0.4277], ["Si", 0.2596, 0.2493, 0.6421], ["O", 0.1849, 0.5245, 0.3023], ["O", 0.2489, 0.6054, 0.7552], ["O", 0.3785, 0.8676, 0.4631], ["Si", 0.2434, 0.6662, 0.8086], ["O", 0.1832, 0.7115, 0.3601], ["O", 0.2587, 0.8882, 0.6362], ["O", 0.7447, 0.1568, 0.6792], ["O", 0.5227, 0.9473, 0.6347], ["O", 0.9943, 0.8037, 0.3572], ["O", 0.4395, 0.5759, 0.6932], ["Si", 0.4848, 0.6023, 0.4889], ["O", 0.993, 0.2873, 0.7892], ["O", 0.8691, 0.3961, 0.6258], ["Si", 0.9953, 0.7347, 0.5389], ["O", 0.6713, 0.9205, 0.3935], ["O", 0.9297, 0.3116, 0.5025], ["O", 0.5788, 0.0636, 0.8106], ["O", 0.4951, 0.003, 0.7242], ["O", 0.5771, 0.5527, 0.4032], ["O", 0.4447, 0.3068, 0.5551], ["O", 0.6308, 0.5988, 0.4956], ["O", 0.0479, 0.0134, 0.4568], ["O", 0.3462, 0.8383, 0.8043], ["Si", 0.6446, 0.2144, 0.8373], ["O", 0.0044, 0.7903, 0.193], ["Si", 0.0399, 0.6941, 0.3376], ["O", 0.7777, 0.2179, 0.8674], ["O", 0.3171, 0.6799, 0.6312], ["O", 0.9628, 0.0463, 0.8758], ["Si", 0.0418, 0.3813, 0.2859], ["O", 0.928, 0.8602, 0.2725], ["Si", 0.3652, 0.8391, 0.6157], ["O", 0.0492, 0.0503, 0.7884], ["Si", 0.9495, 0.7803, 0.7223], ["O", 0.7667, 0.0187, 0.4811], ["O", 0.9704, 0.2961, 0.3355], ["O", 0.0438, 0.8481, 0.5817], ["Nb", 0.5726, 0.9582, 0.447], ["O", 0.0257, 0.861, 0.6739], ["O", 0.9257, 0.4092, 0.2597], ["O", 0.5358, 0.2282, 0.8727], ["O", 0.6441, 0.3578, 0.3771], ["Nb", 0.5964, 0.7269, 0.382], ["O", 0.8969, 0.7597, 0.503], ["O", 0.091, 0.321, 0.8761], ["Si", 0.0226, 0.7454, 0.8166], ["O", 0.537, 0.8082, 0.7644], ["Si", 0.8717, 0.2585, 0.6429], ["O", 0.6995, 0.3039, 0.5496], ["O", 0.9353, 0.1011, 0.7188], ["O", 0.2049, 0.2399, 0.6978], ["O", 0.3716, 0.4587, 0.4598], ["O", 0.9359, 0.0012, 0.3577], ["O", 0.1488, 0.4787, 0.3965], ["Si", 0.8029, 0.4556, 0.3952], ["O", 0.4055, 0.6606, 0.3617], ["Nb", 0.9151, 0.1781, 0.8462], ["O", 0.3889, 0.3244, 0.3721], ["Si", 0.4494, 0.4027, 0.4236], ["O", 0.726, 0.7519, 0.3327], ["O", 0.4241, 0.3419, 0.6492], ["Nb", 0.7103, 0.506, 0.7689], ["O", 0.8548, 0.1694, 0.5937], ["Si", 0.5054, 0.3027, 0.3418], ["Nb", 0.2681, 0.3837, 0.8473], ["Si", 0.9512, 0.7407, 0.2467], ["O", 0.4371, 0.4426, 0.8806], ["Si", 0.8948, 0.9905, 0.7628], ["O", 0.0939, 0.2998, 0.2504], ["H", 0.7155, 0.5902, 0.2568], ["H", 0.4723, 0.911, 0.2802], ["H", 0.004, 0.7255, 0.1693], ["H", 0.0259, 0.221, 0.2322], ["H", 0.4745, 0.3789, 0.8841], ["H", 0.3472, 0.9245, 0.8605], ["H", 0.4577, 0.1363, 0.8841], ["H", 0.2529, 0.9361, 0.8988]]}, "definitions": "The barrier for holes is the channel's valence edge less the insulator's, and that for electrons is the insulator's conduction edge less the channel's. By our own rule, the glass's valence edge passes over one filled level for every 20 anions, which in oxides usually puts it 0.2 to 0.7 eV under the highest, and with nitrogen can put it further. Its conduction edge passes over up to as many empty levels that are spread over fewer than ten atoms.", "run_times": ["r²SCAN and HSE06 on the channel in our DFT code, 2 runs (3 to 12 atoms): 8 to 30 s each on 16 vCPUs (AMD EPYC, Intel Xeon).", "melt, quench and vibrations of the glass with PET-MAD, 6 runs (107 atoms): 1,964 to 2,079 s each on 4 vCPUs (AMD EPYC).", "r²SCAN relaxation of the glass in our DFT code, 6 runs (107 atoms): 195 to 845 s each on 16 vCPUs (AMD EPYC).", "levels of the glass in our DFT code, once with HSE06 and twice with dielectric-dependent PBE0, 6 runs (107 atoms): 280 to 565 s each on 16 vCPUs (AMD EPYC, Intel Xeon).", "melt and quench of the film with PET-MAD, 16 runs (138 atoms): 1,981 to 4,602 s each on 4 vCPUs (AMD EPYC).", "relaxation of the sheet on the film with PET-MAD and D3, 16 runs (174 atoms): 492 to 724 s each on 4 vCPUs (AMD EPYC).", "r²SCAN+rVV10 relaxation of the stack in our DFT code, 16 runs (174 atoms): 58 to 160 s each on 16 vCPUs (AMD EPYC)."]}